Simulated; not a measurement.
{"formula": "Er3Al5O12", "space_group": "Ia-3d", "property": "sound speeds, the Debye temperature, and rough estimates of the thermal conductivity", "method": {"name": "Christoffel's equation for sound, starting from the crystal as relaxed in PBEsol", "program": "dft", "run_in": "PBEsol", "by_quantity": ["Debye temperature, longitudinal speed of sound, transverse speed of sound: PBEsol, from the elastic constants"], "in_general": "The elastic constants, from strained cells in the ground state's own method, give the speeds and the Debye temperature. Cahill's model gives the conductivity of a glass, and Slack's formula a rough one for the crystal, with no scattering calculated and the anharmonicity guessed from Poisson's ratio. In our test on 51 measured crystals, with r²SCAN's elastic constants, Slack's was typically off by a factor of 2.6, either way. The ground state's own program gives the stresses. Our own scripts fit the elastic constants to them, and apply the published formulas.", "caveats": ["Our PAW files hold the 4f electrons of Er in the core, as those of a trivalent ion, so its 4f moments and levels are left out unless a method treats that shell by name."]}, "values": {"longitudinal_sound_speed_of_a_polycrystal_in_km/s": 7.16, "shear_sound_speed_of_a_polycrystal_in_km/s": 4.1, "Debye_mean_of_the_sound_speeds_in_km/s": 4.56, "highest_sound_speed_in_any_direction_in_km/s": 7.18, "lowest_sound_speed_in_any_direction_in_km/s": 4.06, "acoustic_impedance_of_a_polycrystal_in_MRayl": 46.5, "Debye_temperature_from_the_elastic_constants_in_K": 618, "least_lattice_thermal_conductivity_at_300_K_by_Cahill's_model_in_W/(m_K)": 1.39, "lattice_thermal_conductivity_at_300_K_by_Slack's_formula_in_W/(m_K)": 5.3}, "structure": {"cell": {"a": 11.923}, "sites": [["Er", "24c", 0.125, 0, 0.25], ["Al", "16a", 0, 0, 0], ["Al", "24d", 0.375, 0, 0.25], ["O", "96h", 0.0296, 0.0525, 0.6493]], "relaxed_in": "PBEsol", "starting_structure": "a measured one from the Crystallography Open Database"}, "notes_on_the_results": {"notes": ["Sound, from the elastic constants by the DFT code's PBEsol: in a polycrystal 7.16 km/s lengthwise and 4.10 in shear, from a bulk modulus of 187 GPa, a shear modulus of 109 GPa and a density of 6.49 g/cm³. Its acoustic impedance is 46.5 MRayl.", "The three waves' speeds in km/s are 7.12, 4.13 and 4.13 along a. Over all directions they range from 4.06 to 7.18.", "Debye temperature: 618 K, from a mean speed of 4.56 km/s, which is over the single crystal's directions and weights the slowest waves most.", "Cahill's model gives 1.39 W/(m K) at 300 K for the conductivity that its lattice would have as a glass, which is roughly the least that it could have.", "Slack's formula gives 5.3 W/(m K) at 300 K, for 80 atoms in the primitive cell and a Grüneisen parameter of 1.53, which is only guessed from Poisson's ratio, 0.26. No scattering of phonons was calculated."]}, "run_times": {"this_calculation": ["PBEsol relaxation in a fixed cell for the elastic constants, 2 runs (80 atoms, 3×3×3 k-mesh, 6 steps): 95 to 96 s each on 16 vCPUs (AMD EPYC)."]}}